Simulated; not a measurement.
{"formula": "Li2Tl2ThS4", "space_group": "C2/m", "property": "relaxed structure and formation energy", "method": {"name": "r²SCAN", "program": "our DFT code", "known_error": "On compounds other than oxides and halides in our tests, it missed measured formation enthalpies by 0.06 eV per atom and volumes by 1.6% on average. Its competing phases and elements may have used any of our builds. Put on one zero, their energies agreed within 0.13 meV per atom in nine of ten, but about one magnetic run in fifty ended in another state."}, "notes": ["A learned potential took the relaxation's first steps, and DFT finished it. No distortion of lower symmetry was looked for, except any that an order of spins or orbitals brings, so the crystal may be unstable against one.", "The values with spin–orbit coupling rest on a further run, with no atom moved. All the others leave it out. In our tests on ThN and ThTe, the coupling raised the formation energy by 0.01 eV per atom in our DFT code, but by 0.06 and 0.03 in VASP.", "The hull is built from a list of measured and predicted phases of these elements, in the same method. Most of those were relaxed by a learned potential and then loosely by DFT, which in a few left the potential's cell as it was.", "In our tests the cohesive energies of Th to Cm missed by up to 1 eV per atom.", "Without spin–orbit coupling, which lowers free atoms of Tl, Pb, Bi and Po, the cohesive energy is too high.", "A label such as S1 counts that element's sites, in the structure's order.", "The formation energy is relative to bcc Li, hcp Tl, fcc Th and orthorhombic S₈.", "Our list of phases has no other structure of this formula, so none was compared.", "Thorium has no stable isotope, so this crystal is radioactive.", "The gap in r²SCAN is typically 20 to 30% too narrow, by our tests.", "With spin–orbit coupling a gap in r²SCAN is usually too narrow, so it needn't be nearer the real one than the gap without."], "structure": {"cell": {"a": 15.019, "b": 4.171, "c": 7.51, "beta": 110.91}, "sites": [["Li", "4i", 0.3155, 0, 0.0102], ["Tl", "4i", 0.142, 0, 0.5668], ["Th", "2a", 0, 0, 0], ["S", "4i", 0.1989, 0, 0.1699], ["S", "4i", 0.4803, 0, 0.231]], "relaxed_in": "r²SCAN", "before_relaxation": {"source": "a calculated one from the Alexandria database", "space_group": "C2/m", "cell": {"a": 15.074, "b": 4.188, "c": 7.54, "beta": 110.98}, "sites": [["Li", "4i", 0.3161, 0, 0.011], ["Tl", "4i", 0.1421, 0, 0.5686], ["Th", "2a", 0, 0, 0], ["S", "4i", 0.1983, 0, 0.1691], ["S", "4i", 0.4814, 0, 0.23]]}}, "values": {"formation_energy_eV_per_atom": -1.406, "energy_above_hull_meV_per_atom": 34, "cohesive_energy_eV_per_atom": 4.19, "band_gap_eV": 2.33, "gap_is_direct": false, "least_direct_gap_eV": 2.6, "density_g_per_cm3": 5.92, "volume_Å3_per_atom": 24.42, "magnetic_order": "none", "formation_energy_with_spin_orbit_eV_per_atom": -1.37, "band_gap_with_spin_orbit_eV": 2.15, "least_direct_gap_with_spin_orbit_eV": 2.49, "dimensions_of_bonding": 3, "is_polar": false, "nearest_neighbours_Å": {"Li–S": 2.44, "Th–S": 2.8, "Tl–S": 3.26}, "neighbours": {"Li": "4 S (1 at 2.44 and 3 at 2.45 Å), 2 Li at 2.83 Å and 1 Tl at 3.42 Å [LiS₄ tetrahedron, angles 104 to 116°]", "Tl": "7 S at 3.26 to 3.50 Å and 1 Li at 3.42 Å", "Th": "6 S at 2.80 Å [ThS₆ octahedron, angles 83 to 97°]", "S1": "3 Li at 2.45 Å, 1 Th at 2.80 Å and 3 Tl (2 at 3.26 and 1 at 3.38 Å)", "S2": "1 Li at 2.44 Å, 2 Th at 2.80 Å and 4 Tl (2 at 3.47 and 2 at 3.50 Å)"}, "shortest_distances_of_other_pairs_Å": {"Li–Th": 3.49}, "lowest_mixture_of_other_formulas": [{"formula": "Tl4ThS4", "space_group": "C2/m", "share_of_atoms": 0.5, "formation_energy_eV_per_atom": -1.1, "structure_is_from": "Alexandria"}, {"formula": "Li2S", "space_group": "Fm-3m", "share_of_atoms": 0.333, "formation_energy_eV_per_atom": -1.511, "structure_is_from": "the Materials Project"}, {"formula": "ThS2", "space_group": "Fm-3m", "share_of_atoms": 0.167, "formation_energy_eV_per_atom": -2.315, "structure_is_from": "Alexandria"}], "energy_above_that_mixture_meV_per_atom": 34}, "notes_on_the_results": {"notes": ["Through its 4 S, Li shares edges with 2 Li, 3 Tl and 2 Th, and corners with 2 Li (Li–S–Li 116°), 7 Tl and 1 Th. Through its 7 S, Tl shares faces with 3 Tl and 1 Th, edges with 3 Li, 4 Tl and 1 Th, and corners with 7 Li and 6 Th. Through its 6 S, Th shares faces with 2 Tl, edges with 4 Li, 2 Tl and 2 Th, and corners with 2 Li and 12 Tl.", "The ThS₂ in the mixture lies 13 meV per atom below a measured form, which is in space group Pnma (COD 7222862).", "No moments survive from a start with parallel spins.", "The band gap is indirect, from the zone-boundary point k = (0, 0, 0.5) to the zone-boundary point k = (0.5, 0.5, 0). The least direct gap lies at the zone-boundary point k = (0, 0, 0.5). Here k is in the reciprocal axes of the conventional cell."]}, "run_times": {"relaxation_and_ground_state": ["The learned potential PET-MAD, first guess at the structure, which DFT may not use (9 atoms): 10 s on 4 vCPUs (Intel Xeon).", "Our DFT code, r²SCAN single point, 2 runs (9 atoms): 4 s (36 k-points) and 14 s (48 k-points, spin-polarised) on 4 vCPUs.", "Our DFT code, r²SCAN relaxation (9 atoms, 48 k-points, 7 steps): 24 s on 4 vCPUs (AMD EPYC).", "Our DFT code, r²SCAN relaxation (9 atoms, 200 k-points, 2 steps): 11 s on 16 vCPUs (Intel Xeon).", "Our DFT code, r²SCAN single point with band energies (9 atoms, 48 k-points, bands at 110 k-points): 4 s on 16 vCPUs (AMD EPYC).", "Our DFT code, r²SCAN single point with band energies (9 atoms, 48 k-points, bands at 37 k-points): 9 s on 4 vCPUs (AMD EPYC).", "Our DFT code, r²SCAN+SOC single point with band energies, 2 runs (9 atoms, 36 k-points): 4 s (with a search for the band edges over many further k-points) and 7 s (bands at 11 k-points) on 16 vCPUs.", "Together these used 11 vCPU-minutes."]}}